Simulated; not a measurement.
{"formula": "Ca5AuIn4", "space_group": "P4/mmm", "property": "electric field gradients and quadrupole couplings", "method": {"name": "r²SCAN", "program": "dft", "known_error": "These runs use's own PAW data, which differ from the ground state's."}, "notes": ["The gradients are for atoms at rest. Vzz is the tensor's principal value of largest size. A coupling is the size of eQVzz/h, for the isotope's tabulated quadrupole moment Q (Stone, IAEA, INDC(NDS)-0833, 2021). A site's number counts its element's sites in the structure's order.", "Spin–orbit coupling is left out, which can move the gradients at and beside Au and In. In our tests it moved some heavy elements' by next to nothing, and Bi's in Bi₂Se₃ by over half."], "caution": "Some of these results are doubtful; see the notes after them.", "values": {"sites": {"Ca1": {"Vzz_1e21_V_per_m2": -0.21, "asymmetry": 0.0, "isotope": "43Ca", "quadrupole_coupling_size_MHz": 0.208, "highest_NQR_line_MHz": 0.045}, "Ca2": {"Vzz_1e21_V_per_m2": 0.12, "asymmetry": 0.0, "isotope": "43Ca", "quadrupole_coupling_size_MHz": 0.114, "highest_NQR_line_MHz": 0.024}, "Ca3": {"Vzz_1e21_V_per_m2": null}, "Au": {"Vzz_1e21_V_per_m2": -3.71, "asymmetry": 0.0, "Vzz_axis": "along c", "isotope": "197Au", "quadrupole_coupling_size_MHz": 49.1, "highest_NQR_line_MHz": 24.5}, "In1": {"Vzz_1e21_V_per_m2": -0.64, "asymmetry": 0.0, "isotope": "115In", "quadrupole_coupling_size_MHz": 11.9, "highest_NQR_line_MHz": 1.99}, "In2": {"Vzz_1e21_V_per_m2": -0.91, "asymmetry": 0.0, "isotope": "115In", "quadrupole_coupling_size_MHz": 17.0, "highest_NQR_line_MHz": 2.83}}}, "structure": {"cell": {"a": 3.771, "c": 19.156}, "sites": [["Ca", "1a", 0, 0, 0], ["Ca", "2g", 0, 0, 0.2049], ["Ca", "2g", 0, 0, 0.4107], ["Au", "1d", 0.5, 0.5, 0.5], ["In", "2h", 0.5, 0.5, 0.1032], ["In", "2h", 0.5, 0.5, 0.306]], "relaxed_in": "r²SCAN", "starting_structure": "a calculated one from the Alexandria database"}, "ground_state": {"method": "r²SCAN", "program": "dft", "energy_above_hull_meV_per_atom": 23, "magnetic_order": "none"}, "notes_on_the_results": {"notes": ["In 10²¹ V/m², Vzz comes out as +0.27 (asymmetry 0.00) at Ca3. That isn't given as a value, since it changes much with the k-points.", "At Au, a coarser mesh of k-points changes the gradient by 17%.", "By Löwdin's projections in the DFT code, Au's d orbitals hold 9.70 electrons, and dxy + dx²−y² − (dxz + dyz)/2 − dz² is 0.00, with z along the axis of Vzz. These counts move charge from anions to cations, so they compare only between sites with like neighbours, and to about 0.03 electron. A positive imbalance makes Vzz more positive, but uneven p orbitals, which aren't counted, often outweigh it.", "The gradient at Au is less sure than the known error says. Those of linear gold(I) were 11 to 38% too small, and those of square-planar gold(III) up to 1.9 mm/s off, most of all where the measured one is near zero.", "At Ca1, Ca2, In1 and In2, a coarser mesh of k-points may change the gradient by up to a quarter, or by 0.04 × 10²¹ V/m² where it is small."]}, "run_times": {"this_property": ["r²SCAN single point with electric field gradients (10 atoms, 1,452 k-points): 48 s on 4 vCPUs (Intel Xeon).", "r²SCAN single point with electric field gradients on a coarser k-mesh as a check (10 atoms, 676 k-points): 56 s on 4 vCPUs (Intel Xeon).", "r²SCAN single point (10 atoms, 507 k-points): 29 s on 4 vCPUs (AMD EPYC).", "Together these used 8.9 vCPU-minutes."]}}